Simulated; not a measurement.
{"formula": "Sr3Zn2Al4", "space_group": "C2/m", "property": "electric field gradients and quadrupole couplings", "method": {"name": "r²SCAN", "program": "dft", "known_error": "In our tests on 74 crystals, 83 quadrupole couplings of various elements lay typically 10% from the measured ones, and within 25% four times in five, though small ones can be far off."}, "notes": ["The gradients are for atoms at rest. Vzz is the tensor's principal value of largest size. A coupling is the size of eQVzz/h, for the isotope's tabulated quadrupole moment Q (Stone, IAEA, INDC(NDS)-0833, 2021). A site's number counts its element's sites in the structure's order."], "caution": "Some of these results are doubtful; see the notes after them.", "structure": {"cell": {"a": 11.455, "b": 4.631, "c": 9.046, "beta": 104.6}, "sites": [["Sr", "2a", 0, 0, 0], ["Sr", "4i", 0.3664, 0, 0.3146], ["Zn", "4i", 0.336, 0, 0.6725], ["Al", "4i", 0.0984, 0, 0.4222], ["Al", "4i", 0.2721, 0, 0.9321]], "relaxed_in": "r²SCAN", "starting_structure": "a calculated one from the Alexandria database"}, "values": {"sites": {"Sr1": {"Vzz_1e21_V_per_m2": -5.39, "asymmetry": 0.45, "isotope": "87Sr", "quadrupole_coupling_size_MHz": 39.7, "highest_NQR_line_MHz": 6.51}, "Sr2": {"Vzz_1e21_V_per_m2": 2.58, "asymmetry": 0.36, "isotope": "87Sr", "quadrupole_coupling_size_MHz": 19.0, "highest_NQR_line_MHz": 3.13}, "Zn": {"Vzz_1e21_V_per_m2": 4.9, "asymmetry": 0.33, "isotope": "67Zn", "quadrupole_coupling_size_MHz": 14.5, "highest_NQR_line_MHz": 4.25}, "Al1": {"Vzz_1e21_V_per_m2": 2.52, "asymmetry": 0.72, "Vzz_axis": "at 90° to its shortest bond (to Zn)", "isotope": "27Al", "quadrupole_coupling_size_MHz": 8.92, "highest_NQR_line_MHz": 2.47}, "Al2": {"Vzz_1e21_V_per_m2": 1.18, "asymmetry": 0.24, "Vzz_axis": "at 84° to its shortest bond (to Zn)", "isotope": "27Al", "quadrupole_coupling_size_MHz": 4.17, "highest_NQR_line_MHz": 1.24}}}, "ground_state": {"method": "r²SCAN", "program": "dft", "energy_above_hull_meV_per_atom": 52, "magnetic_order": "none"}, "notes_on_the_results": {"notes": ["By Löwdin's projections, Al1's p orbital along the axis of Vzz holds 0.77 electrons, and the two across it 0.89 each on average; Al2's p orbital along the axis of Vzz holds 0.85 electrons, and the two across it 0.83 each on average. These counts move charge from anions to cations, so they compare only between sites with like neighbours, and to about 0.03 electron. In our tests an imbalance of under 0.2 electron followed the gradient poorly.", "At Sr1, Sr2 and Zn, a coarser mesh of k-points may change the gradient by up to a quarter, or by 0.04 × 10²¹ V/m² where it is small.", "The remaining notes are on the crystal's structure and ground state.", "Started from a learned potential's guess instead, DFT relaxes the crystal into another form, with space group C2/m and 25.16 Å³ per atom, which is 9 meV per atom lower, and which the energy above the hull doesn't count."]}, "run_times": {"this_property": ["r²SCAN single point with electric field gradients, 2 runs (9 atoms): 11 s (810 k-points) and 22 s (1,728 k-points) on 16 vCPUs (AMD EPYC).", "r²SCAN single point (9 atoms, 450 k-points): 6 s on 16 vCPUs (AMD EPYC).", "Together these used 10 vCPU-minutes."]}}